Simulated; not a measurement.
{"formula": "Ni4Cu3Zn2", "space_group": "C2/m", "property": "Bader charges", "method": {"name": "r²SCAN, with Bader's analysis of the density", "program": "our DFT code", "known_error": "In our tests on over 100 crystals, our DFT code's and VASP's mean charges of an element differed by 0.01 e in the median, and by about 0.3 e at most, in perchlorates, where our DFT code's match a calculation with all the electrons."}, "notes": ["A Bader charge is not an oxidation state: in a salt it's usually smaller, and in an alloy it also counts how the atoms share the space.", "Our own script averages the atoms' charges, and gives any maximum of the density on a bond between two like atoms of a non-metal or metalloid to those atoms.", "Electrons between the atoms, as in an electride, count as an atom's unless the density has a maximum there."], "values": {"mean_charges_e": {"Ni": -0.13, "Cu": -0.02, "Zn": 0.28}, "mean_basin_volumes_Å3": {"Ni": 11.5, "Cu": 11.2, "Zn": 10.8}}, "structure": {"cell": {"a": 7.845, "b": 3.602, "c": 7.492, "beta": 107.16}, "sites": [["Ni", "4i", 0.001, 0, 0.3357], ["Ni", "4i", 0.335, 0, 0.1131], ["Cu", "2a", 0, 0, 0], ["Cu", "4i", 0.3361, 0, 0.4447], ["Zn", "4i", 0.3321, 0, 0.7802]], "relaxed_in": "r²SCAN", "starting_structure": "a calculated one from the Alexandria database"}, "ground_state": {"method": "r²SCAN", "program": "our DFT code", "energy_above_hull_meV_per_atom": 34, "magnetic_order": "none"}, "run_times": {"this_property": ["Our DFT code, r²SCAN single point with Bader charges (9 atoms, 960 k-points): 23 s on 16 vCPUs (AMD EPYC)."]}}